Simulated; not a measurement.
{"material": "amorphous Si₂₀In₁₂Te₆₈", "nominal_atomic_percent": {"In": 12.0, "Si": 20.0, "Te": 68.0}, "how_its_cells_were_made": "A learned potential (a NEP) cooled 6 melts of about 100 atoms (starting temperature 1200 K) at 0.7 K/ps, under 0.3 GPa, and another, PET-MAD, annealed them. VASP, in r²SCAN+rVV10 without spin, then relaxed each glass's atoms and volume at 0 K. The melts were cooled under a load, which was chosen to bring six trial glasses near their measured densities. So fast a quench leaves more disorder than a real glass has, and the composition may really crystallise or unmix.", "cell": "Number 6 of 6. One cell's values scatter about the glass's.", "atoms_in_the_cell": {"In": 12, "Si": 20, "Te": 68}, "structure": {"method": "A learned potential's quench, last relaxed in r²SCAN+rVV10 by our DFT code.", "cubic_cell_side_angstrom": 15.153, "positions_angstrom": {"In": [[9.62, 9.49, 7.95], [4.36, 0.5, 10.63], [9.97, 5.81, 2.97], [2.02, 13.35, 8.33], [0.75, 4.4, 6.82], [7.14, 0.84, 0.08], [11.64, 1.7, 12.0], [6.59, 12.55, 7.77], [11.04, 14.66, 8.9], [4.19, 1.26, 6.77], [13.76, 4.46, 13.72], [3.6, 9.25, 7.01]], "Si": [[7.07, 7.66, 10.69], [11.97, 13.05, 12.49], [0.43, 9.93, 1.59], [0.6, 1.55, 3.97], [14.95, 9.54, 8.67], [9.31, 9.06, 0.38], [14.36, 0.54, 14.06], [4.01, 6.34, 12.43], [1.48, 7.1, 14.3], [12.86, 6.89, 7.02], [7.26, 3.26, 3.88], [7.59, 12.36, 1.65], [4.15, 10.34, 2.93], [3.64, 3.48, 3.67], [13.09, 3.87, 9.36], [6.93, 3.77, 12.16], [4.25, 1.27, 3.16], [12.79, 10.51, 0.06], [6.78, 12.05, 14.59], [6.17, 6.02, 9.32]], "Te": [[11.35, 8.51, 5.78], [3.59, 4.06, 6.19], [6.55, 6.38, 12.94], [5.64, 12.42, 3.36], [2.5, 11.81, 10.67], [1.26, 7.54, 1.63], [5.56, 4.67, 2.56], [5.64, 9.75, 10.59], [11.56, 8.41, 14.53], [0.34, 4.55, 9.59], [14.65, 11.11, 10.63], [8.56, 2.99, 13.89], [8.23, 12.45, 5.32], [14.59, 2.01, 6.11], [13.31, 10.47, 2.55], [7.3, 9.72, 6.36], [7.59, 11.66, 10.23], [0.44, 2.41, 13.0], [14.88, 13.2, 6.78], [8.71, 14.6, 1.98], [0.41, 14.4, 0.73], [6.9, 14.11, 13.19], [9.29, 10.6, 2.4], [11.13, 12.44, 5.47], [2.98, 8.58, 12.86], [3.04, 13.91, 12.42], [4.0, 12.09, 6.71], [6.33, 0.92, 4.53], [8.3, 6.85, 0.94], [13.15, 7.88, 9.31], [12.71, 4.05, 1.12], [8.18, 10.18, 13.57], [3.84, 5.43, 10.06], [9.42, 3.01, 2.69], [11.67, 10.86, 11.25], [11.65, 4.66, 7.38], [10.02, 14.48, 11.55], [4.37, 0.89, 0.74], [7.74, 4.0, 9.77], [5.06, 9.25, 0.88], [12.66, 6.31, 2.74], [0.04, 10.59, 14.33], [14.03, 0.16, 2.78], [9.39, 0.79, 7.07], [14.27, 14.01, 12.13], [2.95, 5.01, 14.28], [5.79, 7.17, 7.07], [15.05, 6.88, 5.76], [15.1, 10.46, 6.28], [4.78, 2.53, 12.54], [7.52, 4.01, 6.21], [1.34, 3.61, 2.65], [11.48, 11.77, 8.36], [3.96, 8.32, 4.39], [9.19, 6.28, 5.66], [2.57, 15.08, 4.5], [14.63, 6.94, 12.86], [9.52, 7.82, 10.22], [13.28, 1.28, 9.63], [12.04, 1.22, 14.74], [11.5, 0.04, 5.46], [2.03, 8.51, 9.17], [1.91, 11.53, 2.86], [2.18, 0.96, 8.85], [11.72, 4.48, 11.51], [4.33, 11.53, 14.63], [6.31, 0.25, 8.59], [11.47, 12.67, 14.93]]}}, "density": {"method": "The volume that VASP's r²SCAN+rVV10 gave after the learned potential's quench.", "known_error": "It was about 4% under the measured density in 32 chalcogenide glasses and films.", "g_per_cm3": 5.07}, "thermal_conductivity": {"method": "Calculated by the harmonic theory of Allen and Feldman, in r²SCAN+rVV10 without spin, by our plane-wave PAW DFT code. That relaxed the cell's atoms again at its volume, to 0.003 eV/Å, and found its force constants by perturbation theory, at 300 eV and Γ. They were interpolated to 4×4×4 wavevectors, with the long-ranged forces of the Born charges. A mode's diffusivity sums its couplings to the others by the heat flux, and we gave that sum's delta function a Gaussian's standard deviation of 0.32 meV, which is four spacings of the lower half of the modes. The modes have Bose–Einstein statistics, and the structure is frozen at every temperature. Anharmonicity, the long free paths of sound waves, any electrons' heat and a film's interfaces are left out.", "known_error": "It usually reads low, and it failed its check on changes. For about 35 chalcogenide glasses and films at room temperature, it gave a median of about 0.75 of the measured value, and 0.6 to 1.15 for eight in ten. Most bulk selenides read about 0.7, as did Ge₂Sb₂Te₅, the best-measured film, while one laboratory's films and two Te-rich glasses mostly read high. It followed the changes among bulk Ge–Ga–Se glasses, but among like tellurides it did worse than assuming none. Other temperatures are unchecked, and many such glasses soften or crystallise below 600 K.", "at_300_k_w_per_m_k": 0.122, "along_x_y_and_z_at_300_k_w_per_m_k": [0.128, 0.127, 0.111], "by_temperature_w_per_m_k": {"100 K": 0.113, "150 K": 0.118, "200 K": 0.12, "250 K": 0.121, "300 K": 0.122, "400 K": 0.123, "500 K": 0.123, "600 K": 0.123}}, "dielectric_response": {"method": "Perturbation theory in r²SCAN+rVV10 by our DFT code, on one shifted k-point, with the ions' part from the harmonic modes at Γ. One soft mode can dominate that part in a cell.", "known_error": "These weren't checked against measurements, and defect levels in a quenched cell's gap can inflate them. In 99 chalcogenide cells the electronic constant was a median 6% above that of a method in VASP, and the static one 9%. In this cell, the program warned that the k-points may be too few for this response.", "electronic_dielectric_constant": 11.5, "static_dielectric_constant": 20.0, "mean_born_charges_e": {"In": 2.79, "Si": 2.0, "Te": -1.08}}, "run_times": ["r²SCAN+rVV10 relaxation, perturbation theory with a field and Allen–Feldman sums in our DFT code (100 atoms): 2,595 s on 16 vCPUs (AMD EPYC)."]}